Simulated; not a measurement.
{"formula": "Li2SrSnBr6", "space_group": "C2/c", "property": "relaxed structure and formation energy", "method": {"name": "r²SCAN+rVV10", "program": "dft"}, "notes": ["A learned potential took the relaxation's first steps, and DFT finished it. No distortion of lower symmetry was looked for, except any that an order of spins or orbitals brings, so the crystal may be unstable against one.", "The values with spin–orbit coupling rest on a further run, with no atom moved. All the others leave it out.", "The hull is built from a list of measured and predicted phases of these elements, in the same method. Most of those were relaxed by a learned potential and then loosely by DFT, which in a few left the potential's cell as it was.", "A label such as Br1 counts that element's sites, in the structure's order.", "Our list of phases has no other structure of this formula, so none was compared.", "The gap of a halide in r²SCAN+rVV10 is typically 25 to 35% too narrow, by our tests.", "With spin–orbit coupling a gap in r²SCAN+rVV10 is usually too narrow, so it needn't be nearer the real one than the gap without."], "values": {"formation_energy_eV_per_atom": -1.618, "energy_above_hull_meV_per_atom": 57, "cohesive_energy_eV_per_atom": 3.37, "band_gap_eV": 3.73, "gap_is_direct": true, "least_direct_gap_eV": 3.73, "density_g_per_cm3": 3.69, "volume_Å3_per_atom": 31.49, "magnetic_order": "none", "formation_energy_with_spin_orbit_eV_per_atom": -1.612, "band_gap_with_spin_orbit_eV": 3.61, "least_direct_gap_with_spin_orbit_eV": 3.61, "dimensions_of_bonding": 3, "is_polar": false, "nearest_neighbours_Å": {"Li–Br": 2.5, "Sn–Br": 2.8, "Sr–Br": 3.0}, "neighbours": {"Li": "4 Br at 2.50 to 2.57 Å [LiBr₄ tetrahedron, angles 102 to 121°]", "Sr": "6 Br (2 at 3.00, 2 at 3.03 and 2 at 3.08 Å) [SrBr₆ octahedron, angles 82 to 97°]", "Sn": "6 Br (2 at 2.80, 2 at 2.98 and 2 at 3.27 Å) [SnBr₆ octahedron, uneven bonds, angles 76 to 96°]", "Br1": "1 Li at 2.57 Å, 2 Sr at 3.03 and 3.08 Å and 1 Sn at 3.27 Å", "Br2": "1 Li at 2.50 Å, 1 Sn at 2.98 Å and 1 Sr at 3.00 Å", "Br3": "2 Li at 2.52 and 2.54 Å (119° apart) and 1 Sn at 2.80 Å"}, "lowest_mixture_of_other_formulas": [{"formula": "LiSrBr3", "space_group": "Pnma", "share_of_atoms": 0.5, "formation_energy_eV_per_atom": -2.155, "structure_is_from": "our own calculations"}, {"formula": "SnBr2", "space_group": "Pnma", "share_of_atoms": 0.3, "formation_energy_eV_per_atom": -0.832, "structure_is_from": "the Materials Project"}, {"formula": "LiBr", "space_group": "Fm-3m", "share_of_atoms": 0.2, "formation_energy_eV_per_atom": -1.736, "structure_is_from": "the Materials Project"}], "energy_above_that_mixture_meV_per_atom": 57}, "structure": {"cell": {"a": 13.033, "b": 12.995, "c": 7.563, "beta": 100.44}, "sites": [["Li", "8f", 0.174, 0.0838, 0.3143], ["Sr", "4e", 0, 0.4031, 0.25], ["Sn", "4e", 0, 0.7793, 0.25], ["Br", "8f", 0.1256, 0.4182, 0.6274], ["Br", "8f", 0.1281, 0.2379, 0.118], ["Br", "8f", 0.13, 0.0758, 0.6271]], "relaxed_in": "r²SCAN+rVV10", "before_relaxation": {"source": "a calculated one from the Alexandria database", "space_group": "C2/c", "cell": {"a": 13.407, "b": 13.159, "c": 7.676, "beta": 100.09}, "sites": [["Li", "8f", 0.1774, 0.0841, 0.3124], ["Sr", "4e", 0, 0.4033, 0.25], ["Sn", "4e", 0, 0.7822, 0.25], ["Br", "8f", 0.1222, 0.4155, 0.627], ["Br", "8f", 0.1237, 0.2376, 0.116], ["Br", "8f", 0.1327, 0.0757, 0.6259]]}}, "notes_on_the_results": {"notes": ["Through its 4 Br, Li shares corners with 2 Li (Li–Br–Li 119°), 3 Sr and 4 Sn. Through its 6 Br, Sr shares edges with 2 Sr and 3 Sn, and corners with 6 Li. Through its 6 Br, Sn shares edges with 3 Sr, and corners with 8 Li.", "The formation energy is relative to bcc Li, fcc Sr (ferromagnetic in r²SCAN+rVV10, unlike the real metal; the moments lower that metal by about 8 meV per Sr atom), grey Sn and solid Br₂.", "No moments survive from a start with parallel spins.", "The band gap is direct, at a point near k = (0.83, 0.08, −0.17). Here k is in the reciprocal axes of the conventional cell."], "on_the_method": {"known_error": "On compounds with a large volume per atom in our tests, it missed measured formation enthalpies by 0.06 eV per atom and volumes by 1.7% on average. Its competing phases and elements may have used any of our builds. Put on one zero, their energies agreed within 0.13 meV per atom in nine of ten, but about one magnetic run in fifty ended in another state."}}, "run_times": {"relaxation_and_ground_state": ["The learned potential PET-MAD, first guess at the structure, which DFT may not use (20 atoms): 11 s on 4 vCPUs (AMD EPYC).", "r²SCAN+rVV10 single point, 2 runs (20 atoms): 12 s (75 k-points) and 15 s (16 k-points, spin-polarised) on 16 vCPUs (Intel Xeon).", "r²SCAN+rVV10 single point (20 atoms, 12 k-points): 9 s on 4 vCPUs (AMD EPYC).", "r²SCAN+rVV10 relaxation (20 atoms, 16 k-points, 7 steps): 15 s on 16 vCPUs (Intel Xeon).", "r²SCAN+rVV10 single point with band energies, 2 runs (20 atoms, 16 k-points): 9 s (bands at 25 k-points) and 15 s (bands at 51 k-points) on 16 vCPUs (Intel Xeon).", "r²SCAN+rVV10+SOC single point with band energies, 2 runs (20 atoms, 12 k-points): 18 s (bands at 12 k-points) and 24 s (with a search for the band edges over many further k-points) on 16 vCPUs (Intel Xeon).", "Together these used 30 vCPU-minutes."]}}